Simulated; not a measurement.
{"subject": "A step of wet etching: the Si–O bond of Si(OH)₃–OSi(OH)₃, attacked in water by H₂PO₄⁻, with 3 further water molecules", "context": "The cluster is a free molecule that stands for one site of SiO₂, with no lattice to hold it. The etchant is met in hot phosphoric acid. Clusters and etchants are crossed systematically, so this needn't be a workable etch, and one step's rate isn't a film's etch rate.", "cluster_smiles": "O[Si](O)(O)[O:2][Si:1](O)(O)O", "etchant_smiles": "[O-:3]P(O)(O)=O", "numbered_atoms": "1 is the centre, 2 leaves it, and 3 or an atom like it attacks. Protons on N, O, S and halogens are free to move, so the names are of the starting forms.", "total_charge": -1, "method": {"search": "A learned potential (OrbMol-v2), with a correction for the solvent that we fitted to DFT, searched at random for the complexes, intermediates and saddles, with protons passing directly or by way of the other molecules. It kept only paths on which the named etchant breaks the named bond, though a water may bind the centre too, and which leave the cluster's other bonds whole. So an attack by another of the molecules, on another bond or on a capping group may be faster. Most of that search ran on a quicker network that we taught to copy the potential, which then refined the lowest. All structures are closed shells, so no path by way of radicals, or of the solid's own electrons and holes, was searched.", "structures_and_vibrations": "B3LYP-D4 in PySCF, in a C-PCM continuum of water with SMD's radii (but at least 2 Å for metals), then converged the lowest candidates, followed each saddle downhill to both its ends by relaxations in short steps, and gave the vibrations, by differences of its forces. Its basis is def2-SVP on H to F, and def2-TZVP on heavier atoms without the main groups' f functions, with diffuse functions on N, chalcogens and halogens. Every structure, vibration and energy here is from DFT or beyond. ", "energies": "Final energies are single points by PySCF, in the def2-TZVPD basis with density fitting, in SMD's continuum of water at 25 °C, with SMD18's radii for Br and I and at least 2 Å for each metal. Elements past Kr have def2's scalar-relativistic core potentials, and there is no other relativity, no spin–orbit coupling and no counterpoise correction. The second continuum is C-PCM, with 1.2 times the van der Waals radii (1.32 Å for H, and at least 2.4 Å for metals) and no surface tensions. The values in a vacuum are on the same structures. There most ions with two or more negative charges don't bind their last electrons, which only the basis holds in. CCSD(T) is a composite estimate of its basis limit in a vacuum, with ωB97M-V's solvation energy added: Hartree–Fock in quadruple zeta, MP2's correlation extrapolated from triple and quadruple zeta (both by PySCF), and Psi4's DLPNO-CCSD(T) less its local MP2 in triple zeta, with its normal cut-offs, but for a tight one on pairs and looser ones on triples. The bases are jun-cc-pV(n+d)Z for H, B to F and Al to Cl, cc-pwCVnZ for the d block, and aug-cc-pwCVnZ less its highest diffuse shell for the heavier p block, with core potentials from Cu on. The d block's outer cores and the heavier p block's d shells are correlated, and other cores are frozen. On 14 small reactions of ours, the local approximation was 0.014 eV (0.6% of their mean size) from canonical CCSD(T) on average, and at most 0.04 eV (3%), and bound every complex a little too weakly.", "charges_and_bond_orders": "Charges, Wiberg's bond orders (both in intrinsic atomic orbitals) and frontier levels are ωB97M-V's in SMD. Atoms are numbered by their lines in that point's own structure, and angles are in degrees.", "free_energies": "A free energy adds to each method's energy the zero-point and thermal terms of a rigid rotor and harmonic oscillator, with Grimme's free-rotor entropy for soft modes, at 1 mol/L. Each state is the lowest arrangement that was found for it, with no symmetry number or entropy of conformers, so values are for one bond. Changes of conformer and of hydrogen bonds, the moves of protons away from an intermediate's centre or within the reactants' and products' complexes, and a metal's uptake of water are all taken to be fast.", "barriers_and_rates": "The barrier is the largest rise in free energy along the path, from the separate reactants, their complex, or any intermediate that is reached before that rise's top. B3LYP-D4, with estimated thermal terms, judges which minima off the path are so reached. But where such a minimum seemed deep enough to raise the barrier, and its way in lay within about 30 kJ/mol of that top, ωB97M-V at 25 °C settles it for all methods. Every method's barrier is along the path that is lowest by ωB97M-V, which needn't be its own lowest. Rates are Eyring's, with no tunnelling or recrossing. The continuum is that of pure water at 25 °C at every temperature, which is a rough stand-in for a hot or concentrated bath, and its own entropy is counted in the energy. Bringing molecules together costs a gas's entropy here, so a barrier from the separate reactants probably grows too fast with temperature, by roughly 15 kJ/mol in 100 K, and these rates give no reliable activation energy."}, "known_errors": "These calculations missed their check against measurements, in every method. On 31 measured rates of molecules in water, ωB97M-V's barriers are 13 kJ/mol (17%) off on average, which is over a hundredfold in rate. It orders 49 of 53 clearly different pairs of molecules' rates rightly, but its differences are about as far off as the measured ones are large. Against 19 etch rates of Si, Ge and their compounds, each taken as one site's barrier, it's 27 kJ/mol (30%) off, and orders only 16 of 21 clear pairs rightly, so it doesn't predict selectivities. Its 22 activation energies are 30 kJ/mol (51%) too low on average. No molecule tested an oxidation, fluoride's attack on Si, or any bond of Si or Ge but Si–O, and nothing tested HfO₂, ZrO₂, a low-k film or any III–V compound but AlN. For Si–O bonds, ωB97M-V's barriers are 13 kJ/mol (19%) too high on average for four methylsiloxanes with H₃O⁺ and OH⁻, but 30 (30%) too low against six etch rates of silica. In our own tests, three new searches in place of the one, with an earlier and less thorough way of following them up, moved 102 barriers by 4 kJ/mol (6%) on average, 13 of them by over 10, and by at most 26. Converging and vibrating the structures again in a triple-zeta basis on every atom moved 21 smaller cases' barriers by 1.2 kJ/mol (1.4%) on average, and by at most 4. The forces leave out the grid's response. Adding it, on a finer grid, moved 34 structures' free energies by 0.3 kJ/mol on average (0.4% of a typical barrier), and by at most 3.", "separate_reactants": {"about": "The zero of every level is the cluster alone at 1 mol/L, and the etchant together with its waters at 1 mol/L, each in the continuum.", "cluster": {"centre": "Si6", "centre's_charge": 1.98, "centre's_neighbours": [{"atoms": "Si6–O5", "group": "O(Si), which leaves", "length_ang": 1.624, "bond_order": 0.7, "charge": -1.03, "hydrogen_bonds_accepted": 0}, {"atoms": "Si6–O7", "group": "OH", "length_ang": 1.631, "bond_order": 0.75, "charge": -0.92, "hydrogen_bonds_accepted": 0, "angle_from_the_leaving_atom": 113}, {"atoms": "Si6–O8", "group": "OH", "length_ang": 1.633, "bond_order": 0.75, "charge": -0.92, "hydrogen_bonds_accepted": 0, "angle_from_the_leaving_atom": 106}, {"atoms": "Si6–O9", "group": "OH", "length_ang": 1.634, "bond_order": 0.76, "charge": -0.92, "hydrogen_bonds_accepted": 0, "angle_from_the_leaving_atom": 110}], "highest_filled_eV": -11.518, "lowest_empty_eV": 0.468}, "etchant_with_its_waters": {"molecules": "H₂PO₄⁻ + 3 H₂O", "highest_filled_eV": -10.132}}, "mechanism": "associative: the centre takes a new group, and the bond breaks afterwards", "lowest_path_found": [{"point": "the reactants' complex", "molecules": "Si₂H₆O₇ + H₂PO₄⁻ + 3 H₂O", "free_energy_at_25_C_kJ_per_mol": {"ωB97M-V": -10.4, "PBE0-D3(BJ)": -19.2, "r²SCAN-D4": -20.6, "LC-ωPBE-D3(BJ)": -11.7, "ωB97M-V in C-PCM": -21.4}, "energy_without_thermal_terms_by_ωB97M-V_kJ_per_mol": -81.5, "centre": "Si6", "centre's_charge": 1.95, "centre's_neighbours": [{"atoms": "Si6–O5", "group": "O(Si), which leaves", "length_ang": 1.621, "bond_order": 0.72, "charge": -1.02, "hydrogen_bonds_accepted": 0}, {"atoms": "Si6–O7", "group": "OH", "length_ang": 1.635, "bond_order": 0.76, "charge": -0.91, "hydrogen_bonds_accepted": 0, "angle_from_the_leaving_atom": 105}, {"atoms": "Si6–O8", "group": "OH", "length_ang": 1.626, "bond_order": 0.78, "charge": -0.94, "hydrogen_bonds_accepted": 0, "angle_from_the_leaving_atom": 112}, {"atoms": "Si6–O9", "group": "OH", "length_ang": 1.645, "bond_order": 0.72, "charge": -0.91, "hydrogen_bonds_accepted": 1, "angle_from_the_leaving_atom": 110}]}, {"point": "saddle 1", "what": "Between the two ends of its descents, Si6–O10 forms.", "unstable_mode_per_cm": "146i", "that_mode_mostly_changes": ["Si6–O10"], "free_energy_at_25_C_kJ_per_mol": {"ωB97M-V": 41.0, "PBE0-D3(BJ)": 40.5, "r²SCAN-D4": 36.4, "LC-ωPBE-D3(BJ)": 43.5, "ωB97M-V in C-PCM": 35.6}, "energy_without_thermal_terms_by_ωB97M-V_kJ_per_mol": -36.5, "centre": "Si6", "centre's_charge": 1.91, "centre's_neighbours": [{"atoms": "Si6–O5", "group": "O(Si), which leaves", "length_ang": 1.627, "bond_order": 0.69, "charge": -1.02, "hydrogen_bonds_accepted": 0}, {"atoms": "Si6–O7", "group": "OH", "length_ang": 1.671, "bond_order": 0.69, "charge": -0.88, "hydrogen_bonds_accepted": 1, "angle_from_the_leaving_atom": 115}, {"atoms": "Si6–O8", "group": "OH", "length_ang": 1.648, "bond_order": 0.75, "charge": -0.91, "hydrogen_bonds_accepted": 0, "angle_from_the_leaving_atom": 119}, {"atoms": "Si6–O9", "group": "OH", "length_ang": 1.699, "bond_order": 0.63, "charge": -0.9, "hydrogen_bonds_accepted": 1, "angle_from_the_leaving_atom": 98}, {"atoms": "Si6–O10", "group": "O(P)", "length_ang": 2.21, "bond_order": 0.25, "charge": -1.03, "hydrogen_bonds_accepted": 0, "angle_from_the_leaving_atom": 86}]}, {"point": "intermediate 1", "what": "an adduct", "molecules": "Si₂H₈PO₁₁⁻ + 3 H₂O", "free_energy_at_25_C_kJ_per_mol": {"ωB97M-V": 31.9, "PBE0-D3(BJ)": 31.3, "r²SCAN-D4": 27.1, "LC-ωPBE-D3(BJ)": 32.2, "ωB97M-V in C-PCM": 18.4}, "energy_without_thermal_terms_by_ωB97M-V_kJ_per_mol": -43.9, "centre": "Si6", "centre's_charge": 1.87, "centre's_neighbours": [{"atoms": "Si6–O5", "group": "O(Si), which leaves", "length_ang": 1.662, "bond_order": 0.64, "charge": -1.03, "hydrogen_bonds_accepted": 0}, {"atoms": "Si6–O7", "group": "OH", "length_ang": 1.696, "bond_order": 0.65, "charge": -0.89, "hydrogen_bonds_accepted": 1, "angle_from_the_leaving_atom": 116}, {"atoms": "Si6–O8", "group": "OH", "length_ang": 1.662, "bond_order": 0.75, "charge": -0.93, "hydrogen_bonds_accepted": 0, "angle_from_the_leaving_atom": 121}, {"atoms": "Si6–O9", "group": "OH", "length_ang": 1.754, "bond_order": 0.57, "charge": -0.9, "hydrogen_bonds_accepted": 1, "angle_from_the_leaving_atom": 91}, {"atoms": "Si6–O10", "group": "O(P)", "length_ang": 1.857, "bond_order": 0.44, "charge": -0.99, "hydrogen_bonds_accepted": 0, "angle_from_the_leaving_atom": 90}]}, {"point": "saddle 2", "what": "Between the two ends of its descents, Si6–O5 breaks and H25 moves from O13 to O5.", "unstable_mode_per_cm": "608i", "that_mode_mostly_changes": ["O13–H25", "O5–H25"], "free_energy_at_25_C_kJ_per_mol": {"ωB97M-V": 55.5, "PBE0-D3(BJ)": 49.3, "r²SCAN-D4": 44.0, "LC-ωPBE-D3(BJ)": 53.1, "ωB97M-V in C-PCM": 46.5}, "energy_without_thermal_terms_by_ωB97M-V_kJ_per_mol": -16.1, "centre": "Si6", "centre's_charge": 1.89, "centre's_neighbours": [{"atoms": "Si6–O5", "group": "OH(Si), which leaves", "length_ang": 1.913, "bond_order": 0.39, "charge": -0.92, "hydrogen_bonds_accepted": 0}, {"atoms": "Si6–O7", "group": "OH", "length_ang": 1.677, "bond_order": 0.68, "charge": -0.88, "hydrogen_bonds_accepted": 1, "angle_from_the_leaving_atom": 85}, {"atoms": "Si6–O8", "group": "OH", "length_ang": 1.675, "bond_order": 0.69, "charge": -0.89, "hydrogen_bonds_accepted": 1, "angle_from_the_leaving_atom": 85}, {"atoms": "Si6–O9", "group": "OH", "length_ang": 1.719, "bond_order": 0.63, "charge": -0.95, "hydrogen_bonds_accepted": 0, "angle_from_the_leaving_atom": 177}, {"atoms": "Si6–O10", "group": "O(P)", "length_ang": 1.688, "bond_order": 0.63, "charge": -0.99, "hydrogen_bonds_accepted": 0, "angle_from_the_leaving_atom": 88}], "other_changing_bonds": [{"atoms": "O5–H25", "length_ang": 1.169, "bond_order": 0.44}, {"atoms": "O13–H25", "length_ang": 1.246, "bond_order": 0.38}]}, {"point": "the products' complex", "molecules": "SiH₄PO₇⁻ + SiH₄O₄ + 3 H₂O", "free_energy_at_25_C_kJ_per_mol": {"ωB97M-V": -2.1, "PBE0-D3(BJ)": -13.3, "r²SCAN-D4": -14.3, "LC-ωPBE-D3(BJ)": -4.6, "ωB97M-V in C-PCM": -12.1}, "energy_without_thermal_terms_by_ωB97M-V_kJ_per_mol": -73.6, "centre": "Si6", "centre's_charge": 1.95, "centre's_neighbours": [{"atoms": "Si6–O5", "group": "OH(Si), which leaves", "length_ang": 3.511, "bond_order": 0, "charge": -0.91, "hydrogen_bonds_accepted": 1}, {"atoms": "Si6–O7", "group": "OH", "length_ang": 1.635, "bond_order": 0.74, "charge": -0.91, "hydrogen_bonds_accepted": 1}, {"atoms": "Si6–O8", "group": "OH", "length_ang": 1.631, "bond_order": 0.76, "charge": -0.91, "hydrogen_bonds_accepted": 0}, {"atoms": "Si6–O9", "group": "OH", "length_ang": 1.62, "bond_order": 0.79, "charge": -0.93, "hydrogen_bonds_accepted": 0}, {"atoms": "Si6–O10", "group": "O(P)", "length_ang": 1.643, "bond_order": 0.68, "charge": -0.99, "hydrogen_bonds_accepted": 0}]}], "barrier": {"at_25_C_kJ_per_mol": {"ωB97M-V": 65.9, "PBE0-D3(BJ)": 68.6, "r²SCAN-D4": 64.6, "LC-ωPBE-D3(BJ)": 64.7, "ωB97M-V in C-PCM": 67.9}, "range_over_the_methods_kJ_per_mol": 4.0, "that_range_as_percent_of_ωB97M-V's_barrier": 6, "by_ωB97M-V_it_runs": "from the reactants' complex to saddle 2", "its_parts_by_ωB97M-V_kJ_per_mol": {"energy_in_a_vacuum": 41.4, "the_continuum": 24.1, "zero_point_energy": -5.0, "thermal_enthalpy": -4.1, "minus_T_times_entropy": 9.5}, "the_same_rise_by_the_structures'_B3LYP-D4_kJ_per_mol": 78.3}, "rates": [{"celsius": 25, "barrier_by_ωB97M-V_kJ_per_mol": 65.9, "log10_of_the_rate_per_second_with_1_mol_per_L_of_etchant": {"ωB97M-V": 1.3, "PBE0-D3(BJ)": 0.8, "r²SCAN-D4": 1.5, "LC-ωPBE-D3(BJ)": 1.5, "ωB97M-V in C-PCM": 0.9}, "log10_of_the_dilute_rate_constant_from_the_separate_reactants_by_ωB97M-V_L_per_mol_s": 3.1}, {"celsius": 80, "barrier_by_ωB97M-V_kJ_per_mol": 68.2, "log10_of_the_rate_per_second_with_1_mol_per_L_of_etchant": {"ωB97M-V": 2.8, "PBE0-D3(BJ)": 2.5, "r²SCAN-D4": 3.1, "LC-ωPBE-D3(BJ)": 3.1, "ωB97M-V in C-PCM": 2.6}}, {"celsius": 160, "barrier_by_ωB97M-V_kJ_per_mol": 86.8, "log10_of_the_rate_per_second_with_1_mol_per_L_of_etchant": {"ωB97M-V": 2.5, "PBE0-D3(BJ)": 3.2, "r²SCAN-D4": 3.9, "LC-ωPBE-D3(BJ)": 2.8, "ωB97M-V in C-PCM": 3.6}}], "net_reaction": {"about": "That bond's reaction with the neutral reagent, between separate molecules in the continuum with no explicit water, each at 1 mol/L but for water, which is pure. Against eight measured equilibria, ωB97M-V's net reactions are 28 kJ/mol (109%) too favourable for the four in which HF replaces a borate's OH, and 6 (47%) off on average for the rest.", "smiles": "O=P(O)(O)O + O[Si](O)(O)O[Si](O)(O)O >> O=P(O)(O)O[Si](O)(O)O + O[Si](O)(O)O", "free_energy_at_25_C_kJ_per_mol": {"ωB97M-V": 7.5, "PBE0-D3(BJ)": 7.2, "r²SCAN-D4": 7.6, "LC-ωPBE-D3(BJ)": 7.4, "CCSD(T)": 7.5, "ωB97M-V in C-PCM": 6.6}, "energy_without_thermal_terms_by_ωB97M-V_kJ_per_mol": 7.2}, "starts_in_the_search": 9692, "series": ["Si–OSi(OH)₃, with OH or F on the centre, in which what changes is the number of F groups on the centre", "Si(OH)–OSi(OH)₃, with OH or OSi(OH)₃ on the centre, in which what changes is the number of OSi(OH)₃ groups on the centre", "Si(OH)₃ bound to another Si through O, in which what changes is the group that leaves", "Si(OH)₃ bound to a glass's dopant through O, in which what changes is the group that leaves", "Si–OSi(OH)₃, with OH or CH₃ on the centre, in which what changes is the number of CH₃ groups on the centre", "M(OH)₃–OM(OH)₃, in which what changes is the element M", "M(OH)₃–OSi(OH)₃, in which what changes is the element M", "Si(OH)₃–OSi(OH)₃ with each etchant"], "structures_ang": {"the separate cluster": ["O -1.557 0.473 2.389", "Si -0.546 -0.387 1.442", "O -1.241 -1.705 0.764", "O 0.661 -0.760 2.476", "O -0.027 0.503 0.187", "Si 0.542 0.548 -1.333", "O -0.601 0.223 -2.450", "O 1.672 -0.627 -1.416", "O 1.112 2.045 -1.658", "H -2.380 0.815 2.008", "H -1.608 -2.391 1.341", "H 1.400 -1.299 2.157", "H -1.300 0.872 -2.620", "H 2.145 -0.771 -2.250", "H 1.728 2.463 -1.038"], "the reactants' complex": ["O 0.229 -1.379 1.321", "Si -0.834 -1.728 0.123", "O -0.509 -3.227 -0.426", "O -2.380 -1.740 0.620", "O -0.652 -0.642 -1.088", "Si 0.039 0.666 -1.750", "O 0.262 0.283 -3.324", "O -0.902 1.987 -1.642", "O 1.450 1.004 -0.974", "O -0.063 0.884 2.638", "P -0.146 2.204 1.931", "O 1.225 2.561 1.194", "O -1.292 2.382 0.961", "O -0.200 3.323 3.077", "O 1.905 -3.184 -1.749", "O -3.397 0.690 1.050", "O 2.700 -1.124 -0.004", "H 0.119 -0.518 1.824", "H 0.342 -3.330 -0.915", "H -2.799 -0.853 0.808", "H 0.667 0.939 -3.911", "H -1.105 2.255 -0.703", "H 1.979 -1.287 0.643", "H 1.376 2.019 0.368", "H -0.369 4.222 2.747", "H 1.786 -2.889 -2.666", "H 2.427 -3.999 -1.813", "H -2.635 1.328 1.064", "H -3.815 0.776 1.920", "H 2.005 0.225 -0.668", "H 2.589 -1.850 -0.656"], "saddle 1": ["O -2.567 1.814 0.426", "Si -1.051 1.342 0.078", "O -0.755 1.564 -1.513", "O -0.023 2.229 1.000", "O -0.831 -0.210 0.497", "Si -0.683 -1.806 0.224", "O -0.045 -2.217 -1.265", "O -0.496 -2.829 1.503", "O -2.323 -2.137 -0.074", "O 1.471 -1.515 0.627", "P 2.456 -0.464 1.085", "O 1.790 0.523 2.157", "O 3.729 -0.957 1.685", "O 2.772 0.492 -0.171", "O -4.262 -0.262 0.209", "O 2.161 3.210 -0.159", "O 1.295 -0.085 -2.277", "H -3.265 1.106 0.358", "H -0.005 1.056 -1.906", "H 0.721 2.721 0.553", "H -0.726 -2.512 -1.890", "H 0.417 -2.836 1.829", "H -2.593 -3.065 -0.045", "H 1.064 1.100 1.810", "H 2.262 0.256 -1.004", "H -4.743 -0.430 1.033", "H -3.605 -1.001 0.136", "H 2.557 2.310 -0.143", "H 2.708 3.741 0.441", "H 0.880 -0.955 -2.047", "H 1.690 -0.181 -3.156"], "intermediate 1": ["O -2.224 2.781 0.058", "Si -0.782 2.072 -0.195", "O -0.374 2.270 -1.764", "O 0.357 2.764 0.788", "O -0.795 0.533 0.268", "Si -0.655 -1.077 -0.116", "O -0.170 -1.424 -1.704", "O -0.789 -2.256 1.048", "O -2.363 -1.173 -0.502", "O 1.169 -0.997 0.227", "P 2.348 -0.292 0.880", "O 1.856 0.831 1.889", "O 3.258 -1.201 1.637", "O 3.121 0.473 -0.277", "O 1.500 -3.228 2.390", "O -4.077 0.845 -0.118", "O 1.595 0.492 -2.440", "H -2.997 2.151 0.010", "H 0.384 1.733 -2.102", "H 0.744 3.622 0.559", "H -0.929 -1.518 -2.298", "H 0.042 -2.537 1.491", "H -2.729 -2.068 -0.495", "H 1.339 1.584 1.491", "H 2.608 0.510 -1.141", "H 1.380 -3.203 3.351", "H 2.198 -2.556 2.203", "H -3.473 0.055 -0.223", "H -4.540 0.700 0.721", "H 1.013 -0.304 -2.311", "H 1.984 0.418 -3.325"], "saddle 2": ["O -0.656 1.384 -2.306", "Si -1.067 0.053 -1.468", "O -0.286 -1.233 -2.148", "O -2.671 -0.163 -1.533", "O -0.558 0.215 0.099", "Si -0.573 -1.037 1.545", "O -1.795 -0.073 2.172", "O -0.863 -2.189 0.364", "O -0.658 -2.114 2.882", "O 1.039 -0.631 1.838", "P 2.132 0.456 1.476", "O 3.166 -0.284 0.536", "O 1.373 1.525 0.651", "O 2.834 0.941 2.689", "O 1.944 2.101 -1.965", "O 2.507 -0.626 -1.976", "O -3.902 0.749 0.654", "H 0.283 1.700 -2.281", "H -0.342 -2.002 -1.546", "H -3.208 0.207 -0.777", "H -2.093 -0.381 3.042", "H -1.038 -3.071 0.722", "H 0.113 -2.685 3.002", "H 2.860 -0.467 -0.413", "H 0.318 0.964 0.295", "H 1.911 2.085 -0.980", "H 2.313 2.959 -2.221", "H 1.588 -0.949 -2.093", "H 2.453 0.328 -2.202", "H -3.965 1.716 0.677", "H -3.160 0.521 1.268"], "the products' complex": ["O -0.766 2.830 -0.779", "Si -1.741 2.249 0.400", "O -0.978 1.826 1.772", "O -2.739 3.460 0.869", "O -2.540 0.965 -0.244", "Si 0.101 -0.668 -1.881", "O 0.839 0.776 -1.666", "O 0.684 -1.521 -3.143", "O -1.455 -0.421 -2.258", "O 0.283 -1.575 -0.524", "P 0.340 -1.607 1.078", "O 1.543 -2.602 1.359", "O -0.911 -2.234 1.609", "O 0.679 -0.218 1.571", "O -3.264 -0.977 1.372", "O 3.820 -1.689 0.371", "O 2.717 0.825 0.220", "H -0.156 2.176 -1.194", "H -0.368 1.035 1.726", "H -3.278 3.903 0.198", "H 1.615 0.848 -1.043", "H 1.605 -1.821 -3.132", "H -1.967 0.108 -1.591", "H 2.428 -2.290 0.991", "H -2.409 -1.479 1.465", "H -3.880 -1.593 0.947", "H -2.870 0.245 0.376", "H 3.579 -0.740 0.246", "H 3.975 -2.031 -0.523", "H 3.093 1.662 0.529", "H 2.019 0.557 0.878"]}, "run_times": ["search by a learned potential (OrbMol-v2) plus a model of solvation (31 atoms): 711 s on 32 vCPUs (AMD EPYC).", "convergence of saddles, with the descents to their ends, by B3LYP-D4 in C-PCM water, in PySCF, 2 runs (31 atoms): 984 to 1,229 s each on 16 vCPUs (AMD EPYC).", "relaxation of the lowest candidates by B3LYP-D4 in C-PCM water, in PySCF, 4 runs (31 atoms): 45 to 799 s each on 16 vCPUs (AMD EPYC, Intel Xeon).", "vibrations by B3LYP-D4 in C-PCM water, in PySCF, 5 runs (31 atoms): 835 to 1,686 s each on 32 vCPUs (AMD EPYC, Intel Xeon).", "search by a learned potential (OrbMol-v2) plus a model of solvation, 3 runs (14 to 16 atoms): 152 to 438 s each on 16 vCPUs (AMD EPYC).", "relaxation of the lowest candidates by B3LYP-D4 in C-PCM water, in PySCF, 2 runs (14 to 15 atoms): 173 to 308 s each on 8 vCPUs (Intel Xeon).", "vibrations by B3LYP-D4 in C-PCM water, in PySCF, 3 runs (14 to 16 atoms): 172 to 207 s each on 16 vCPUs (AMD EPYC).", "relaxation of the lowest candidates by B3LYP-D4 in C-PCM water, in PySCF, 3 runs (8 to 16 atoms): 57 to 199 s each on 4 vCPUs (AMD EPYC).", "search by a learned potential (OrbMol-v2) plus a model of solvation, 2 runs (8 to 9 atoms): 161 to 208 s each on 4 vCPUs (AMD EPYC).", "vibrations by B3LYP-D4 in C-PCM water, in PySCF, 2 runs (8 to 9 atoms): 62 to 79 s each on 4 vCPUs (AMD EPYC).", "def2-TZVPD single points in PySCF, in four functionals in SMD water, and in ωB97M-V also in C-PCM and a vacuum, 5 runs (31 atoms): 1,020 to 1,313 s each on 8 vCPUs (AMD EPYC).", "def2-TZVPD single points in PySCF, in four functionals in SMD water, and in ωB97M-V also in C-PCM and a vacuum, 5 runs (8 to 16 atoms): 118 to 320 s each on 4 vCPUs (AMD EPYC, Intel Xeon)."]}